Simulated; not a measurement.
{"formula": "ZnS2", "space_group": "Pa-3", "property": "relaxed structure and ground state", "method": {"name": "AM05", "program": "VASP 6.6.1", "in_general": "The crystal is relaxed with density functional theory in VASP, a plane-wave PAW code, using AM05, a GGA functional, with spin. DFT starts from a learned potential's guess (PET-MAD or PET-OMat) where that lies near the starting structure, and from the starting structure too where the guess goes far. A few collinear magnetic orders are tried wherever a moment survives, and the relaxation keeps the starting symmetry unless such an order lowers it. All this is at 0 K, for perfectly ordered crystals, without zero-point energy, spin–orbit coupling, a Hubbard U or long-range dispersion forces. VASP gives the energies, forces and stresses, and our own optimiser moves the atoms and the cell, with the stress corrected for the finite cutoff."}, "values": {"volume_Å3_per_atom": 17.12, "density_g_per_cm3": 4.19, "band_gap_eV": 1.36, "least_direct_gap_eV": 1.58, "magnetic_order": "none"}, "structure": {"cell": {"a": 5.901}, "sites": [["Zn", "4a", 0, 0, 0], ["S", "8c", 0.3988, 0.3988, 0.3988]], "relaxed_in": "AM05", "starting_structure": "a calculated one from the Materials Project", "before_relaxation": {"space_group": "Pa-3", "cell": {"a": 5.945}, "sites": [["Zn", "4a", 0, 0, 0], ["S", "8c", 0.3998, 0.3998, 0.3998]]}}, "notes_on_the_results": {"notes": ["Relaxed ZnS₂: space group Pa-3, 12 atoms in the primitive cell, 17.12 Å³ per atom, 4.19 g/cm³", "Neighbours: Zn has 6 S at 2.50 Å [ZnS₆ octahedron, angles 87 to 93°]. S has 1 S at 2.07 Å and 3 Zn at 2.50 Å.", "Elemental S couldn't be calculated in AM05, so there is no formation energy.", "Magnetism: no moments survive from a start with parallel spins.", "Band gap (AM05): 1.36 eV, indirect, from Γ to a point near k = (0.23, 0.23, 0.23). The least direct gap is 1.58 eV, at Γ. Here k is in the reciprocal axes of the conventional cell."]}, "run_times": {"this_calculation": ["VASP, AM05 single point, 2 runs (12 atoms): 19 s (5×5×5 k-mesh) and 20 s (3×3×3 k-mesh, spin-polarised, light settings) on 16 vCPUs (Intel Xeon).", "The learned potential PET-OMat, finite-difference Hessian to precondition DFT's relaxation (12 atoms): 11 s on 4 vCPUs (AMD EPYC).", "VASP, AM05 relaxation (12 atoms, 3×3×3 k-mesh, 2 steps): 25 s on 16 vCPUs (Intel Xeon).", "VASP, AM05 single point with band energies (12 atoms, 54 k-points, bands at 41 k-points): 48 s on 16 vCPUs (Intel Xeon).", "Together these used 31 vCPU-minutes."]}}